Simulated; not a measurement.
{"property": "binding of a point defect to a dislocation", "host": "GaAs", "host_structure": "zinc-blende", "dislocation": "90° Shockley partial", "burgers_vector": "1/6⟨112⟩, 2.31 Å long", "line": "⟨110⟩", "glide_plane": "{111}", "core": "Ga core", "form": "glide set, with the double-period reconstruction", "defect": "Sn in place of Ga", "series": ["Substitutes for Ga, and its vacancy, at the 90° Shockley partial (Ga core; double period) in GaAs, by defect", "Sn in place of Ga at the dislocations of GaAs, by dislocation"], "definition": "The defect's energy in the perfect crystal less that at its best place found at the core, each over the same cell without it, so that a positive value means attraction. The defect is defined by the atoms added and removed, and may take any shape. The main value has the Fermi level at the middle of each method's own gap, and on each side the charge that HSE06 makes stable there, among those found. The cores' own bands keep their filling.", "cell": "A periodic cell of 576 atoms, 16.0 Å long along the line, has two straight dislocations of opposite sign, joined by a ribbon of intrinsic stacking fault. Each lies 20 Å from the nearest other, and the cell was strained to cancel its mean stress, except along the line. The two cores are chemically unlike, and can carry opposite charges, which shifts each one's electrostatic potential. One dislocation takes the defect.", "method": "Plane-wave PAW DFT in our DFT code, at 0 K, with no vibrations or spin–orbit coupling. Every run has a cutoff of 330 eV (the middle of its fade, and below the program's default for many elements), with our DFT code's larger frozen core for As, and Gaussian smearing of 0.01 eV. r²SCAN relaxed the structures, at its own lattice. The values in HSE06 and a dielectric-dependent r²SCAN hybrid (8.6% exact exchange, which is 1/ε∞ in r²SCAN) are single points on those. Each supercell's energy follows our DFT code's search for lower electronic states, magnetic ones included. The reference is a perfect supercell of 576 atoms with the same length along the line. Forces are under 0.02 eV/Å, at the k-point (¼, ¼, ¼). Charged cells have Kumagai and Oba's correction, with r²SCAN's static permittivity (a mean of 13.7), and the two cells are aligned by the potential at the atoms farthest from the cores. A charge counts only where our own test finds its carriers bound to the defect, and not spread through the cell or along a core. A carrier that only a hybrid's own relaxation would trap is missed.", "search": "At the core the learned potential PET-MAD made 64 relaxations, from unlike sites and from random leaps. At each charge of the main search another learned potential relaxed 44 starts. DFT relaxed 17 structures: the lowest of those and some sites picked for their strain or bonding, and at other charges its own lowest and some with a bond opened. The perfect crystal was searched likewise, with 6 in DFT.", "known_errors": "This kind of calculation missed its small check against measurements. In Si, r²SCAN binds neutral O 44% and neutral B 90% more strongly than measured, and neutral Au 53% more weakly, though measurements average over sites. A weaker check of sites, mostly against images of nitride alloys, passed with 9 of 10: in eight cases in GaN, AlN and diamond (four from one experiment) r²SCAN puts the solute on the observed side of the core, as its size alone would, and in GaN it picks the dislocation that gathers more Al, but not the one that gathers more Mg. Binding energies in other hosts, and the charge levels, are unchecked. In 15 repeats, a cell with 1.8 times the atoms changed r²SCAN's binding by 0.025 eV (3%) on average, and by up to 0.08 eV (20%) for a charged dopant in GaAs. In 5, a longer line changed it by 0.016 eV (1%) on average. In 29 random cases, two searches from different seeds, one twice as wide and neither with exchanges of atoms, gave main values within 0.05 eV in 25. For a vacancy and an interstitial in SiC they differed by 0.6 and 0.7 eV (19 and 66%). In 6 cases the energy at some charge differed by over 0.1 eV, so the other charges and the levels are less sure. On 67 bindings in 14 semiconductors, r²SCAN in VASP differed by 0.024 eV (2%) on average, and at most by 0.18 eV (43%), for Cu in InP. That leaves out five in which VASP ended in another spin state, and those in which it gave no value. In 58 tests of r²SCAN, PBEsol and RPBE on small cells, these settings gave forces within 0.5% of those at 600 eV with the default cores.", "doubts": ["A charged defect's binding here includes the electrostatic potential of a charged line, which depends on the distance to the other core, and in a real crystal on its screening."], "charge": {"at_the_core": 1, "in_the_perfect_crystal": 1}, "binding_energy_eV": {"r²SCAN": 0.79, "HSE06": 0.81, "dielectric-dependent r²SCAN hybrid": 0.82}, "agreement": "All find attraction. They span 0.03 eV, or 4% of their mean size.", "by_charge": {"+2": {"r²SCAN at the core": "3 As + 1 Ga at 2.61–2.70 Å, 1.0 μB, but not stable while the clean core is neutral, so the core itself may hold these carriers", "r²SCAN in the perfect crystal": "not calculated"}, "+1": {"r²SCAN at the core": "3 As + 1 Ga at 2.61–2.70 Å, 0.0 μB", "r²SCAN in the perfect crystal": "4 As at 2.60 Å, 0.0 μB", "binding_eV": {"r²SCAN": 0.79, "HSE06": 0.81}}, "0": {"r²SCAN at the core": "leaves electrons in a band", "r²SCAN in the perfect crystal": "leaves electrons in a band"}, "−1": {"r²SCAN at the core": "changes the other dislocation's bonds, probably by passing carriers to it", "r²SCAN in the perfect crystal": "3 As + 3 Ga at 2.63–3.19 Å, 0.0 μB, and metastable, as freeing carriers to a band gains 1.26 eV"}}, "charge_levels": {"about": "Transitions between the charges that count, in eV above the perfect crystal's valence edge, so with no shallow, hydrogen-like ones. HSE06 has only the charges that r²SCAN makes stable in or near its gap, at the core or in the crystal. The core's are given only within the window in which the clean core stays neutral, as judged by the clean array's bands and by opening a bond to trap two carriers. Here it's narrowed by a deeper trap, which separate runs found by relaxing a guest's charged form without the guest.", "r²SCAN": {"crystal's_gap": 0.96, "in_the_perfect_crystal": "none found", "window": [0.25, 0.82], "at_the_core": "none found", "binding_eV_with_the_Fermi_level_at_the_window's_ends": [0.79, 0.79]}, "HSE06": {"crystal's_gap": 1.36, "in_the_perfect_crystal": "none found", "window": [0.48, 1.19], "at_the_core": "none found", "binding_eV_with_the_Fermi_level_at_the_window's_ends": [0.81, 0.81]}}, "by_place": {"about": "r²SCAN's binding at each unlike place that it relaxed, with the charge +1 there and in the perfect crystal.", "columns": ["x from the core's middle (Å)", "y", "the clean site's volume (% over the crystal's)", "nearest atoms", "binding (eV)"], "rows": [[-2.9, 0.6, 2.7, "3 As + 1 Ga at 2.61–2.70 Å", 0.79], [0.6, 0.6, 0.2, "3 As + 1 Ga at 2.58–2.66 Å", 0.78], [2.8, 0.6, 3.8, "3 As + 1 Ga at 2.60–2.70 Å", 0.76], [-0.7, 0.6, -0.3, "3 As + 1 Ga at 2.58–2.65 Å", 0.74], [-0.2, -2.8, 6.9, "4 As at 2.62–2.68 Å", 0.36], [2.2, 3.8, -5.1, "4 As at 2.57–2.59 Å", 0.27], [9.2, -9.4, 0.1, "4 As at 2.60 Å", 0.0, "between the dislocations"]]}, "structures_in_r²SCAN": {"about": "Of the main states. Atoms are given in Å from the guest, with z along the line, and at the core y normal to {111}. The crystal's nearest neighbours are 2.45 Å apart. A Löwdin charge depends on its basis, and suits only a comparison of the two places.", "clean_core": {"period_ang": 8.02, "in_8.02_ang_of_line": {"rings_of_3_4_5_or_7_atoms": {"5": 4, "7": 8}, "atoms_without_their_four_usual_neighbours": {"Ga bonded to 3 As and 1 Ga": 4}}, "shortest_and_longest_bonds_ang": {"Ga–As": [2.4, 2.6], "Ga–Ga": [2.47, 2.47]}, "least_and_greatest_bond_angle_deg": [92, 136]}, "at_the_core": {"ang_from_the_core's_middle": 2.9, "side": "the extra half-plane's (compressed)", "clean_site's_Voronoi_volume_percent_over_the_crystal's": 2.7, "clean_site's_neighbours": {"As": 3, "Ga": 1}, "electron's_potential_energy_at_the_clean_site_over_the_far_atoms'_eV": 0.73, "nearest_atoms": "3 As + 1 Ga at 2.61–2.70 Å", "ang_off_its_site": 0.1, "host_atoms_that_moved_over_0.3_bonds": 0, "Lowdin_charge_e": 0.39, "moment_added_to_the_cell_muB": 0.0, "charge_correction_eV": 0.05, "atoms": ["Sn 0.00 0.00 0.00", "As -1.44 -1.01 1.93", "As -0.58 2.54 -0.25", "As -1.21 -0.96 -2.15", "Ga 2.41 0.04 1.22", "Ga 1.74 3.26 -0.33", "As 3.65 -0.95 -0.60", "Ga -0.24 -0.15 3.86", "Ga -0.84 -3.43 1.78", "Ga -1.67 3.21 1.81", "As 2.80 2.41 1.67", "As 0.55 -4.06 -0.21", "As 2.05 -0.97 3.44", "Ga -3.71 -0.13 1.81", "Ga -0.81 -3.42 -2.19", "Ga -3.58 -0.13 -2.19", "Ga -0.23 -0.16 -4.23", "Ga -1.68 3.20 -2.32", "As 2.83 2.37 -2.35"]}, "in_the_perfect_crystal": {"nearest_atoms": "4 As at 2.60 Å", "ang_off_its_site": 0.0, "host_atoms_that_moved_over_0.3_bonds": 0, "Lowdin_charge_e": 0.5, "moment_added_to_the_cell_muB": 0.0, "charge_correction_eV": 0.05, "atoms": ["Sn 0.00 0.00 0.00", "As 1.23 -0.87 -2.12", "As 1.23 -0.87 2.12", "As -2.45 -0.87 0.00", "As 0.00 2.60 0.00", "Ga -0.02 0.02 -4.06", "Ga -0.02 0.02 4.06", "Ga -1.18 3.31 -2.05", "Ga -3.51 0.01 -2.05", "Ga -3.51 0.01 2.05", "Ga -1.18 3.31 2.05", "Ga 3.53 0.01 -2.01", "Ga 1.16 -3.34 2.01", "Ga 3.53 0.01 2.01", "Ga 1.16 -3.34 -2.01", "Ga -2.33 -3.34 0.00", "Ga 2.37 3.31 0.00"]}}, "run_times": ["r²SCAN relaxation of the host alone in the dipole's cell, with a search for lower electronic states, in our DFT code (576 atoms): 49 s on one H100.", "a search of a defect's sites and shapes, with the learned potential PET-MAD, 2 runs (576 atoms): 151 to 257 s each on 16 vCPUs (AMD EPYC).", "r²SCAN relaxation of the defect in the dipole's cell, with a search for lower electronic states, in our DFT code, 17 runs (576 atoms): 47 to 641 s each on one H100.", "relaxations with a learned potential, and not DFT, 7 runs (576 atoms): 4 to 10 s each on one shared H100.", "HSE06 single point of the defect in the dipole's cell, with a search for lower electronic states, in our DFT code, 2 runs (576 atoms): 102 to 110 s each on one H100.", "HSE06 single point of the host alone in the dipole's cell, with a search for lower electronic states, in our DFT code (576 atoms): 87 s on one H200.", "r²SCAN relaxation of carriers that the clean core traps, in the dipole's cell, with a search for lower electronic states, in our DFT code, 2 runs (576 atoms): 49 to 93 s each on one H200.", "HSE06 single point of carriers that the clean core traps, in the dipole's cell, with a search for lower electronic states, in our DFT code (576 atoms): 87 s on one H200.", "dielectric-dependent r²SCAN hybrid single point of the defect in the dipole's cell, with a search for lower electronic states, in our DFT code (576 atoms): 127 s on one H100.", "dielectric-dependent r²SCAN hybrid single point of the host alone in the dipole's cell, with a search for lower electronic states, in our DFT code (576 atoms): 120 s on one H200.", "r²SCAN relaxation of the host alone in the perfect supercell, with a search for lower electronic states, in our DFT code (576 atoms): 41 s on one H100.", "r²SCAN relaxation of the defect in the perfect supercell, with a search for lower electronic states, in our DFT code, 6 runs (576 atoms): 46 to 147 s each on one H100.", "HSE06 single point of the defect in the perfect supercell, with a search for lower electronic states, in our DFT code (576 atoms): 109 s on one H100.", "HSE06 single point of the host alone in the perfect supercell, with a search for lower electronic states, in our DFT code (576 atoms): 87 s on one H200.", "dielectric-dependent r²SCAN hybrid single point of the defect in the perfect supercell, with a search for lower electronic states, in our DFT code (576 atoms): 125 s on one H100.", "dielectric-dependent r²SCAN hybrid single point of the host alone in the perfect supercell, with a search for lower electronic states, in our DFT code (576 atoms): 114 s on one H200."]}